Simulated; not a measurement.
{"formula": "La6Ga11TaO28", "space_group": "C2", "property": "orbital make-up of the electronic states", "method": {"name": "r²SCAN, with Löwdin's projections of the states", "program": "our DFT code", "known_error": "In our tests on 61 crystals, our DFT code and VASP agreed within 0.05 eV on a centre and 1 point on a share nine times in ten, but another choice of orbitals often changes a share by 10 to 60% of itself, and typically moves a centre by 0.1 eV, or by 0.3 for an early metal's d and 0.7 for a metal's p."}, "notes": ["Our DFT code projects the states on free atoms' orbitals, made orthogonal by Löwdin's method, and our own script averages over energy, so counts and shares are approximate.", "A shell's centre is the mean energy of the middle 80% of its filled states, over all its element's atoms, and its marks are the means around their 10% and 90% points. Its count includes its share of the bonds, so a formally empty shell has one too.", "What a shell has below the lowest energy that is counted, as in the 2s bands of N, O and F, is left out, so its count can be short.", "Energies are from the valence-band top, and states are counted down to −12 eV, or −17 for Ga 4s. A shell may have gaps between its marks, so its centre is a mean and needn't be a level. Weight in a distant band can pull a mark far out, and the centre too.", "The shares of the highest filled and the lowest empty state are means over any states that are degenerate with them. Those within 0.3 eV can differ, since a flatter band nearby can outweigh that state.", "The rest of the states lies in shells that aren't named, such as most elements' outer s, or in no orbital, as between the atoms. At the lowest empty state it is so large that the named shells are a poor description. Most metals' empty p shells aren't projected on, so their neighbours' counts and shares take in part of that weight.", "The d shell of La is wide enough to take in part of the neighbours' states, so its weight in the filled states can be too high.", "The f shell of La is empty in the free atom, so its count is mixed in from other states, and its weight in the filled states depends much on the projection.", "r²SCAN puts the empty f levels of La too low, so their share of the lowest empty states can be too high.", "These states are calculated without spin–orbit coupling, which would split Ta 5d.", "The remaining notes are on the crystal's structure and ground state.", "In a wide-gap oxide of Ti, V, Nb, Ta, Mo or W, the gap in r²SCAN is typically 0 to 15% below the measured edge of absorption, by our tests."], "values": {"filled_shells": {"La 5d": {"electrons_per_atom": 1.1, "centre_eV": -2.26, "lower_mark_eV": -4.4, "upper_mark_eV": -0.8}, "La 4f": {"electrons_per_atom": 0.2, "centre_eV": -1.45, "lower_mark_eV": -3.8, "upper_mark_eV": -0.3}, "Ga 4s": {"electrons_per_atom": 0.5, "centre_eV": -5.08, "lower_mark_eV": -6.9, "upper_mark_eV": -3.2}, "Ga 4p": {"electrons_per_atom": 0.8, "centre_eV": -2.96, "lower_mark_eV": -4.6, "upper_mark_eV": -1.4}, "Ta 5d": {"electrons_per_atom": 2.3, "centre_eV": -3.73, "lower_mark_eV": -5.3, "upper_mark_eV": -1.7}, "O 2p": {"electrons_per_atom": 4.9, "centre_eV": -1.84, "lower_mark_eV": -4.4, "upper_mark_eV": -0.4}}, "shares_within_0.3_eV_of_the_valence_band_top_percent": {"O 2p": 93, "La 5d": 2, "La 4f": 1, "Ga 4p": 1, "the rest": 3}, "shares_within_0.3_eV_of_the_conduction_band_bottom_percent": {"Ta 5d": 23, "Ga 4s": 17, "O 2p": 12, "La 4f": 4, "La 5d": 4, "Ga 4p": 2, "the rest": 37}, "shares_of_the_highest_filled_state_percent": {"O 2p": 94, "La 5d": 1, "La 4f": 1, "the rest": 3}, "shares_of_the_lowest_empty_state_percent": {"Ga 4s": 19, "Ta 5d": 12, "O 2p": 10, "La 5d": 4, "La 4f": 2, "the rest": 53}}, "structure": {"cell": {"a": 17.597, "b": 8.241, "c": 10.247, "beta": 125.65}, "sites": [["La", "2a", 0, 0, 0], ["La", "2b", 0, 0.9848, 0.5], ["La", "4c", 0.21, 0.6292, 0.2107], ["La", "4c", 0.2143, 0.6295, 0.714], ["Ga", "2a", 0, 0.4182, 0], ["Ga", "4c", 0.0039, 0.6563, 0.763], ["Ga", "4c", 0.1187, 0.2953, 0.8743], ["Ga", "4c", 0.1218, 0.3004, 0.3654], ["Ga", "4c", 0.1643, 0.9196, 0.4298], ["Ga", "4c", 0.1687, 0.9154, 0.9347], ["Ta", "2b", 0, 0.4162, 0.5], ["O", "4c", 0.0364, 0.2375, 0.158], ["O", "4c", 0.0418, 0.237, 0.6573], ["O", "4c", 0.0683, 0.5702, 0.6837], ["O", "4c", 0.0696, 0.8007, 0.4119], ["O", "4c", 0.0731, 0.5611, 0.1949], ["O", "4c", 0.0771, 0.8003, 0.9297], ["O", "4c", 0.1104, 0.444, 0.4947], ["O", "4c", 0.1073, 0.4555, 0.9843], ["O", "4c", 0.1541, 0.1189, 0.5002], ["O", "4c", 0.1552, 0.1135, 0.0042], ["O", "4c", 0.1655, 0.9138, 0.7555], ["O", "4c", 0.1683, 0.9206, 0.2581], ["O", "4c", 0.2255, 0.3364, 0.879], ["O", "4c", 0.2311, 0.3372, 0.3817]], "relaxed_in": "r²SCAN", "starting_structure": "a calculated one from the Materials Project"}, "ground_state": {"method": "r²SCAN", "program": "our DFT code", "energy_above_hull_meV_per_atom": 2, "magnetic_order": "none"}, "run_times": {"this_property": ["Our DFT code, r²SCAN single point with density of states (46 atoms, 4×4×4 k-mesh, 9×9×9 k-mesh for the density of states): 17 min on 16 vCPUs (AMD EPYC)."]}}